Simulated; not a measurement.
{"formula": "YTiO3", "space_group": "Pnma", "property": "the elastic constants, and the bulk, shear and Young's moduli, in a hybrid", "method": {"name": "small strains in a hybrid, starting from the crystal as relaxed in r²SCAN0", "program": "dft", "run_in": "r²SCAN0", "as_run": ["The DFT code strained the relaxed crystal in r²SCAN0. Its stresses aren't corrected for its coarse k-mesh, since r²SCAN may not hold this insulator's state."], "in_general": "The crystal is strained slightly along each independent direction, in the hybrid that relaxed it and its own magnetic order. Each cell's atoms are relaxed on a coarse k-mesh, and r²SCAN's change of stress on a fine one corrects for that, except in a magnetic or correlated insulator, or where a strain nearly closes r²SCAN's gap. The moduli are Hill's means at 0 K. The DFT code relaxes the crystal and each strained cell's atoms, and gives the stresses. Our own scripts combine them and fit the constants."}, "caution": "Some of these results are doubtful; see the notes after them.", "structure": {"cell": {"a": 5.686, "b": 7.571, "c": 5.312}, "sites": [["Y", "4c", 0.0742, 0.25, 0.4774], ["Ti", "4a", 0, 0, 0], ["O", "4c", 0.4568, 0.25, 0.6229], ["O", "8d", 0.1895, 0.5581, 0.6908]], "relaxed_in": "r²SCAN0", "starting_structure": "a measured one from the Crystallography Open Database"}, "values": {"bulk_modulus_in_GPa": 200, "shear_modulus_in_GPa": 78, "Young's_modulus_in_GPa": 206}, "notes_on_the_results": {"notes": ["The DFT code strained the relaxed crystal in r²SCAN0. Its stresses aren't corrected for its coarse k-mesh, since r²SCAN may not hold this insulator's state.", "Elastic constants in GPa (atoms relaxed under strains of about 1%, x along a and y in the plane of a and b): C₁₁ = 325, C₁₂ = 173, C₁₃ = 169, C₂₂ = 268, C₂₃ = 117, C₃₃ = 310, C₄₄ = 70.1, C₅₅ = 77.4, C₆₆ = 99.7.", "A polycrystal, by Hill's mean: bulk modulus 200 GPa, shear modulus 77.6 GPa, Young's modulus 206 GPa, Poisson's ratio 0.33."]}, "run_times": {"this_calculation": ["r²SCAN0 relaxation in a fixed cell for the elastic constants, 7 runs (20 atoms, 32 k-points, spin-polarised): from 75 s (3 steps) to 6.3 min (6 steps) on 16 vCPUs, summing to 22 min."]}}